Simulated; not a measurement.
{"formula": "La4Ni2Pd5", "space_group": "P2/m", "property": "optical response and colour of a metal", "method": {"name": "r²SCAN", "program": "dft", "known_error": "In our tests on 21 metals, its reflectance near 633 nm missed the measured one by 4 percentage points in the median, but by 19 to 28 in copper, TiN and AuAl₂, and in an earlier test by 38 in VN."}, "notes": ["The spectrum is that of independent particles, without local fields or spin–orbit coupling. The free electrons' damping isn't calculated, but taken as 0.1 eV. The transitions between bands are smeared by 0.1 eV, and their lifetimes, which would smooth peaks and dips, are left out.", "A reflectance is a flat surface's at normal incidence, and the colour is that of its mirror reflection in daylight. They and ε are means over polarisations. The film is free-standing and has that mean ε, and the sunlight is AM1.5G. The sphere is far smaller than the wavelength, and a value for a range is a mean over photon energy.", "r²SCAN misplaces the f levels of La, so the transitions from or to them are unreliable.", "The lowest plasmon is taken as the first energy at which ε₁ rises through zero with an ε₂ under 2, or under 5 if that zero is sharp. The strongest peak of energy loss can lie far higher. Over 8 eV ε₁ often grazes zero, so the plasmon can be many eV wide, and another zero could have counted. Its energy hasn't been tested against measurement."], "structure": {"cell": {"a": 7.06, "b": 4.012, "c": 8.364, "beta": 93.09}, "sites": [["La", "2m", 0.2508, 0, 0.6075], ["La", "2m", 0.2689, 0, 0.1287], ["Ni", "2n", 0.4211, 0.5, 0.3747], ["Pd", "1b", 0, 0.5, 0], ["Pd", "2n", 0.0509, 0.5, 0.3336], ["Pd", "2n", 0.3554, 0.5, 0.8645]], "relaxed_in": "r²SCAN", "starting_structure": "a calculated one from the Alexandria database"}, "values": {"unscreened_plasma_energy_of_free_electrons_eV": 2.77, "least_unscreened_plasma_energy_over_polarisations_eV": 2.66, "polarisation_of_plasmon_and_onset": "none, as they are those of the mean ε", "lowest_plasmon_eV": 10.54, "interband_onset_eV": null, "reflectance_percent": {"450 nm": 47, "550 nm": 47, "633 nm": 49, "650 nm": 49}, "permittivity_at_633_nm": {"ε1": 3.3, "ε2": 17}, "interband_ε2": {"0.5 eV": 53, "0.75 eV": 33, "1 eV": 26, "1.25 eV": 23, "1.5 eV": 19, "2 eV": 17, "3 eV": 14, "5 eV": 8.0}, "colour_CIELAB": {"L*": 74, "a*": 1, "b*": 0, "C*": 1}, "sunlight_absorbed_by_an_opaque_piece_percent": 48, "daylight_through_a_10_nm_film_percent": 28, "width_of_hyperbolic_range_eV": 0.0, "absorption_of_a_small_sphere_in_water_um2_per_um3": {"400 to 700 nm": 15, "700 to 1350 nm": 6.1}, "mean_interband_ε2_from_800_to_2500_nm": 28}, "ground_state": {"method": "r²SCAN", "program": "dft", "energy_above_hull_meV_per_atom": 46, "magnetic_order": "none"}, "notes_on_the_results": {"notes": ["The free electrons' plasma energy is 2.77 eV (2.9 at 7° from c, 2.8 along b and 2.7 nearly perpendicular to the bc plane). The mean ε₁ first rises through zero at 1.00 eV, but with an ε₂ of 26 that is too damped to count as a plasmon. The lowest zero that is sharp, or has little loss, is the plasmon at 10.54 eV.", "The mean ε₂ of the transitions between bands is already over 1 at 0.3 eV, the lowest energy that is looked at, so no onset is given. A clear window, in which it stays under 1 just above the plasmon, is looked for only where the plasmon lies under 5 eV.", "At 633 nm, depending on the polarisation, the reflectance runs from 48 to 50%, a contrast of 3 points by the unrounded values.", "The absorption of a small sphere of it in water has no strong, clear peak between 0.5 and 5 eV, but rises to 68 μm² per μm³ by 5 eV. The sphere's plasmon needs ε₁ near −3.5 and a small ε₂.", "From 2.73 eV to 4.08 eV, ε₁ is negative for one polarisation and positive for another, and that is the widest of several such stretches. But to count as hyperbolic it has to be larger in size than ε₂ in both, and no such range is 0.05 eV wide. Within that stretch it comes nearest at 3.60 eV, where ε is −1.5 + 11i at 22° from a and 2.1 + 15i along b."]}, "run_times": {"this_property": ["r²SCAN single point with independent-particle optics (11 atoms, 240 k-points, 120-point k-mesh for the optics, 238 bands, k·p interpolation between the k-points): 61 s on 16 vCPUs (AMD EPYC)."]}}